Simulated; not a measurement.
{"formula": "MnP3O9", "space_group": "Pccn", "property": "phonon spectrum", "method": {"name": "harmonic phonons by finite displacements in r²SCAN+U", "program": "Our DFT code for the forces and phonopy 4.13 for the interpolation, with our own scripts for the force constants and sums", "known_error": "In our tests of r²SCAN, 11 of 136 crystals with a measured structure had an imaginary mode, and in 7 crystals whose lowest mode was at 20i to 73i cm⁻¹, VASP's lay within 9 cm⁻¹ of it."}, "notes": ["The force constants are from frozen waves at 8 distinct wavevectors, on a superlattice that is at least 12 Å across.", "The LO–TO splitting is from Born charges and ε∞ found by perturbation theory in our DFT code with PBEsol+U, on the crystal as relaxed in PBEsol+U, with a U of 3.9 eV on Mn, so the longitudinal modes and the highest frequency are less sure than the rest.", "The zone's boundary is listed only where a wave doubles the cell.", "The dispersion's lines are in the reciprocal axes of the conventional cell, and run from Γ up to the wave that doubles the primitive cell. A point with * is interpolated, which is least sure for the lowest branches, and can make a real mode imaginary. At ζ = 0 the longitudinal modes have their shift for that direction. Only the lowest and the highest modes are listed, and … stands for the rest.", "A negative frequency is an imaginary one.", "Wavevectors q are in the reciprocal axes of the conventional cell.", "The remaining notes are on the crystal's structure and ground state.", "In our tests on oxides, the gap in r²SCAN with a U missed measured ones by 0.5 eV on average, and was about as often too wide as too narrow.", "r²SCAN+U can choose the wrong magnetic order, or give one to a crystal that really has none."], "caution": "Some of these results are doubtful; see the notes after them.", "values": {"has_imaginary_modes": true, "most_imaginary_frequency_cm-1": -21, "most_imaginary_at": "q = (1/2, 1/2, 0)", "highest_frequency_cm-1": 1332, "optical_frequencies_at_gamma_cm-1": [51, 64, 80, 82, 85, 87, 91, 93, 96, 104, 105, 115, 121, 126, 128, 128, 132, 132, 152, 153, 157, 166, 167, 183, 183, 185, 189, 189, 201, 204, 206, 207, 210, 210, 216, 216, 218, 242, 250, 256, 274, 274, 275, 279, 280, 283, 284, 284, 297, 303, 315, 318, 319, 321, 327, 332, 344, 349, 354, 359, 359, 370, 374, 376, 378, 382, 385, 385, 390, 393, 395, 398, 407, 411, 422, 428, 435, 438, 444, 452, 453, 468, 468, 474, 476, 485, 491, 513, 517, 517, 521, 529, 529, 531, 540, 542, 546, 558, 565, 578, 581, 585, 589, 610, 620, 697, 710, 723, 726, 732, 732, 734, 735, 765, 772, 773, 774, 897, 898, 899, 901, 1026, 1032, 1040, 1046, 1065, 1087, 1094, 1100, 1103, 1106, 1107, 1129, 1145, 1148, 1152, 1152, 1170, 1173, 1174, 1180, 1184, 1194, 1198, 1233, 1240, 1242, 1245, 1250, 1262, 1280, 1315, 1331], "frequencies_at_zone_boundary_cm-1": {"q = (1/2, 1/2, 0)": [-21, -21, 50, 50, 64, 64, 90, 90, 97, 97, 103, 103, 113, 113, 118, 118, 126, 126, 132, 132, 139, 139, 150, 150, 162, 162, 169, 169, 180, 180, 189, 189, 209, 209, 224, 224, 234, 234, 252, 252, 253, 253, 265, 265, 267, 267, 280, 280, 285, 285, 291, 291, 297, 297, 300, 300, 309, 309, 322, 322, 338, 338, 340, 340, 347, 347, 371, 371, 386, 386, 402, 402, 421, 421, 426, 426, 429, 429, 434, 434, 448, 448, 462, 462, 483, 483, 498, 498, 498, 498, 506, 506, 513, 513, 517, 517, 526, 526, 534, 534, 572, 572, 593, 593, 597, 597, 607, 607, 694, 694, 702, 702, 723, 723, 748, 748, 781, 781, 788, 788, 936, 936, 952, 952, 1004, 1004, 1015, 1015, 1064, 1064, 1100, 1100, 1129, 1129, 1143, 1143, 1149, 1149, 1160, 1160, 1169, 1169, 1175, 1175, 1185, 1185, 1207, 1207, 1242, 1242, 1245, 1245, 1296, 1296, 1315, 1315], "q = (1/2, 1/2, 1/2)": [18, 18, 46, 46, 67, 67, 96, 96, 98, 98, 100, 100, 106, 106, 113, 113, 124, 124, 129, 129, 150, 150, 150, 150, 157, 157, 175, 175, 184, 184, 186, 186, 217, 217, 218, 218, 229, 229, 253, 253, 254, 254, 261, 261, 265, 265, 275, 275, 286, 286, 297, 297, 300, 300, 307, 307, 312, 312, 312, 312, 335, 335, 339, 339, 346, 346, 376, 376, 382, 382, 404, 404, 419, 419, 427, 427, 430, 430, 436, 436, 447, 447, 463, 463, 482, 482, 488, 488, 499, 499, 510, 510, 510, 510, 514, 514, 535, 535, 538, 538, 567, 567, 592, 592, 593, 593, 608, 608, 695, 695, 701, 701, 727, 727, 746, 746, 783, 783, 787, 787, 941, 941, 945, 945, 1008, 1008, 1010, 1010, 1075, 1075, 1089, 1089, 1132, 1132, 1143, 1143, 1145, 1145, 1156, 1156, 1175, 1175, 1175, 1175, 1180, 1180, 1200, 1200, 1247, 1247, 1256, 1256, 1294, 1294, 1313, 1313], "q = (1/2, 0, 0)": [23, 23, 25, 25, 60, 60, 93, 93, 99, 99, 109, 109, 119, 119, 119, 119, 125, 125, 135, 135, 139, 139, 147, 147, 166, 166, 176, 176, 194, 194, 196, 196, 206, 206, 213, 213, 228, 228, 242, 242, 257, 257, 260, 260, 262, 262, 270, 270, 280, 280, 286, 286, 294, 294, 303, 303, 315, 315, 319, 319, 335, 335, 336, 336, 369, 369, 378, 378, 400, 400, 401, 401, 410, 410, 420, 420, 429, 429, 429, 429, 456, 456, 457, 457, 483, 483, 494, 494, 497, 497, 503, 503, 509, 509, 523, 523, 532, 532, 533, 533, 574, 574, 584, 584, 602, 602, 611, 611, 696, 696, 700, 700, 726, 726, 746, 746, 781, 781, 788, 788, 938, 938, 948, 948, 1006, 1006, 1025, 1025, 1063, 1063, 1090, 1090, 1130, 1130, 1137, 1137, 1146, 1146, 1160, 1160, 1168, 1168, 1174, 1174, 1198, 1198, 1201, 1201, 1242, 1242, 1245, 1245, 1303, 1303, 1309, 1309], "q = (1/2, 0, 1/2)": [35, 35, 35, 35, 75, 75, 75, 75, 109, 109, 109, 109, 121, 121, 121, 121, 126, 126, 126, 126, 134, 134, 134, 134, 177, 177, 177, 177, 193, 193, 193, 193, 206, 206, 206, 206, 239, 239, 239, 239, 259, 259, 259, 259, 262, 262, 262, 262, 289, 289, 289, 289, 302, 302, 302, 302, 314, 314, 314, 314, 333, 333, 333, 333, 374, 374, 374, 374, 401, 401, 401, 401, 415, 415, 415, 415, 430, 430, 430, 430, 455, 455, 455, 455, 487, 487, 487, 487, 501, 501, 501, 501, 516, 516, 516, 516, 530, 530, 530, 530, 581, 581, 581, 581, 603, 603, 603, 603, 698, 698, 698, 698, 737, 737, 737, 737, 784, 784, 784, 784, 942, 942, 942, 942, 1013, 1013, 1013, 1013, 1078, 1078, 1078, 1078, 1133, 1133, 1133, 1133, 1152, 1152, 1152, 1152, 1171, 1171, 1171, 1171, 1195, 1195, 1195, 1195, 1251, 1251, 1251, 1251, 1305, 1305, 1305, 1305], "q = (0, 0, 1/2)": [36, 36, 60, 60, 80, 80, 80, 80, 87, 87, 88, 88, 101, 101, 109, 109, 114, 114, 136, 136, 154, 154, 159, 159, 171, 171, 172, 172, 186, 186, 187, 187, 203, 203, 208, 208, 217, 217, 221, 221, 242, 242, 274, 274, 277, 277, 280, 280, 280, 280, 298, 298, 316, 316, 319, 319, 320, 320, 337, 337, 350, 350, 363, 363, 373, 373, 374, 374, 385, 385, 389, 389, 398, 398, 399, 399, 420, 420, 427, 427, 443, 443, 449, 449, 473, 473, 478, 478, 491, 491, 503, 503, 521, 521, 530, 530, 540, 540, 541, 541, 568, 568, 576, 576, 589, 589, 611, 611, 716, 716, 726, 726, 729, 729, 735, 735, 769, 769, 775, 775, 898, 898, 900, 900, 1029, 1029, 1043, 1043, 1076, 1076, 1100, 1100, 1107, 1107, 1132, 1132, 1146, 1146, 1151, 1151, 1173, 1173, 1184, 1184, 1191, 1191, 1199, 1199, 1237, 1237, 1254, 1254, 1305, 1305, 1330, 1330], "q = (0, 1/2, 0)": [52, 52, 60, 60, 63, 63, 80, 80, 87, 87, 97, 97, 99, 99, 108, 108, 110, 110, 134, 134, 160, 160, 161, 161, 177, 177, 180, 180, 189, 189, 197, 197, 202, 202, 204, 204, 223, 223, 224, 224, 238, 238, 244, 244, 270, 270, 278, 278, 278, 278, 288, 288, 313, 313, 321, 321, 332, 332, 336, 336, 357, 357, 366, 366, 367, 367, 377, 377, 391, 391, 394, 394, 395, 395, 403, 403, 421, 421, 426, 426, 442, 442, 446, 446, 473, 473, 483, 483, 491, 491, 500, 500, 523, 523, 523, 523, 541, 541, 558, 558, 562, 562, 577, 577, 601, 601, 609, 609, 704, 704, 729, 729, 731, 731, 733, 733, 769, 769, 772, 772, 898, 898, 901, 901, 1036, 1036, 1054, 1054, 1086, 1086, 1098, 1098, 1109, 1109, 1109, 1109, 1149, 1149, 1150, 1150, 1168, 1168, 1187, 1187, 1196, 1196, 1235, 1235, 1248, 1248, 1251, 1251, 1278, 1278, 1323, 1323], "q = (0, 1/2, 1/2)": [61, 61, 61, 61, 74, 74, 74, 74, 88, 88, 88, 88, 104, 104, 104, 104, 128, 128, 128, 128, 162, 162, 162, 162, 172, 172, 172, 172, 190, 190, 190, 190, 211, 211, 211, 211, 215, 215, 215, 215, 248, 248, 248, 248, 273, 273, 273, 273, 284, 284, 284, 284, 318, 318, 318, 318, 330, 330, 330, 330, 359, 359, 359, 359, 371, 371, 371, 371, 394, 394, 394, 394, 402, 402, 402, 402, 416, 416, 416, 416, 443, 443, 443, 443, 474, 474, 474, 474, 506, 506, 506, 506, 521, 521, 521, 521, 551, 551, 551, 551, 564, 564, 564, 564, 604, 604, 604, 604, 720, 720, 720, 720, 732, 732, 732, 732, 771, 771, 771, 771, 899, 899, 899, 899, 1043, 1043, 1043, 1043, 1092, 1092, 1092, 1092, 1109, 1109, 1109, 1109, 1149, 1149, 1149, 1149, 1182, 1182, 1182, 1182, 1197, 1197, 1197, 1197, 1245, 1245, 1245, 1245, 1315, 1315, 1315, 1315]}, "dispersion_cm-1": {"(ζ, 0, 0)": {"ζ = 0": [0, 0, 0, 51, 64, 80, 82, 85, 87, 91, 93, 96, 105, 105, 115, 121, 126, "…", 1262, 1280, 1287, 1315, 1331], "ζ = 1/4*": [12, 39, 48, 59, 63, 65, 73, 88, 90, 96, 98, 106, 111, 112, 115, "…", 1248, 1292, 1294, 1312, 1324], "ζ = 3/8*": [-11, 19, 38, 47, 51, 77, 80, 93, 95, 101, 105, 111, 111, 115, 118, "…", 1247, 1298, 1302, 1308, 1317], "ζ = 1/2": [23, 23, 25, 25, 60, 60, 93, 93, 99, 99, 109, 109, 119, 119, 119, 119, 125, 125, 135, 135, 139, 139, 147, 147, 166, 166, 176, 176, 194, 194, "…", 1201, 1201, 1242, 1242, 1245, 1245, 1303, 1303, 1309, 1309]}, "(0, ζ, 0)": {"ζ = 0": [0, 0, 0, 51, 64, 80, 82, 85, 87, 91, 93, 96, 104, 105, 115, 121, 126, "…", 1262, 1269, 1280, 1315, 1331], "ζ = 1/4*": [30, 34, 46, 53, 63, 79, 81, 84, 86, 90, 91, 92, 103, 105, 107, "…", 1259, 1273, 1280, 1317, 1329], "ζ = 1/2": [52, 52, 60, 60, 63, 63, 80, 80, 87, 87, 97, 97, 99, 99, 108, 108, 110, 110, 134, 134, 160, 160, 161, 161, 177, 177, 180, 180, 189, 189, "…", 1235, 1235, 1248, 1248, 1251, 1251, 1278, 1278, 1323, 1323]}, "(0, 0, ζ)": {"ζ = 0": [0, 0, 0, 51, 64, 80, 82, 85, 87, 91, 93, 96, 104, 105, 115, 121, 126, "…", 1262, 1280, 1315, 1320, 1331], "ζ = 1/4*": [19, 33, 43, 50, 66, 72, 82, 84, 90, 90, 94, 101, 107, 107, 111, "…", 1260, 1291, 1313, 1324, 1332], "ζ = 1/2": [36, 36, 60, 60, 80, 80, 80, 80, 87, 87, 88, 88, 101, 101, 109, 109, 114, 114, 136, 136, 154, 154, 159, 159, 171, 171, 172, 172, 186, 186, "…", 1199, 1199, 1237, 1237, 1254, 1254, 1305, 1305, 1330, 1330]}}, "density_of_states": {"bin_width_cm-1": 100, "percent_of_modes": [7, 14, 13, 12, 12, 10, 2, 7, 0, 2, 5, 9, 4, 2], "percent_imaginary": 0.2}, "mean_frequency_cm-1": null, "zero_point_energy_meV_per_atom": null, "vibrational_entropy_J_per_K_mol_atoms": null, "isochoric_heat_capacity_J_per_K_mol_atoms": null}, "structure": {"cell": {"a": 6.407, "b": 10.729, "c": 9.71}, "sites": [["Mn", "4a", 0, 0, 0], ["P", "4c", 0.25, 0.25, 0.0834], ["P", "8e", 0.1333, 0.6357, 0.7855], ["O", "4d", 0.25, 0.75, 0.2119], ["O", "8e", 0.0932, 0.1925, 0.6903], ["O", "8e", 0.1095, 0.5338, 0.6809], ["O", "8e", 0.1518, 0.1525, 0.995], ["O", "8e", 0.2345, 0.6016, 0.9167]], "relaxed_in": "r²SCAN+U (U = 1.7 eV on Mn)", "starting_structure": "a calculated one from the Open Quantum Materials Database"}, "ground_state": {"method": "r²SCAN+U", "program": "our DFT code", "energy_above_hull_meV_per_atom": 0, "magnetic_order": "antiferromagnetic"}, "notes_on_the_results": {"notes": ["There are imaginary modes at 1 of the 8 wavevectors that were calculated. The lowest calculated mode is 21i cm⁻¹ at q = (1/2, 1/2, 0). It has 92% of its kinetic energy on O. O moves furthest. So the crystal would probably distort at 0 K, unless zero-point motion prevents it. Heat can make such a structure stable, which harmonic phonons can't show.", "The optical frequencies at Γ are without the shift of the longitudinal modes, which takes none above the highest.", "The sums over the modes don't count as values, since they need every mode to be real. With every imaginary mode, which is 0.2% of all, taken as a real one of the same size, the sums over the zone give a mean frequency of 536 cm⁻¹, a zero-point energy of 99.8 meV per atom, and at 298 K an entropy of 15.6 and a heat capacity of 15.4 J/(K·mol of atoms). The lowest gap in the spectrum runs from 620 to 694 cm⁻¹.", "The forces are those of its calculated antiferromagnetic order at 0 K."]}, "run_times": {"this_property": ["Our DFT code, r²SCAN+U single point, 187 runs (spin-polarised): from 44 s (52 atoms, 64 k-points) to 8.9 min (104 atoms, 32 k-points) on 16 vCPUs, summing to 12 h.", "Our DFT code, PBEsol+U single point, 3 runs (52 atoms, spin-polarised): from 16 s (16 k-points) to 33 s (60 k-points) on 16 vCPUs (Intel Xeon), summing to 67 s.", "Our DFT code, PBEsol+U search for the lowest filling of the orbitals (52 atoms, 4 k-points, spin-polarised, light settings): 53 s on 4 vCPUs (Intel Xeon).", "Our DFT code, PBEsol+U relaxation (52 atoms, 16 k-points, spin-polarised, 6 steps): 36 s on 16 vCPUs (Intel Xeon).", "Our DFT code, PBEsol+U single point with band energies, 6 runs (52 atoms, 60 k-points, spin-polarised): from 33 s (bands at 15 k-points) to 66 s (bands at 27 k-points) on 16 vCPUs (Intel Xeon), summing to 5.0 min.", "Our DFT code, PBEsol+U DFPT permittivity and Born charges with their ground state (52 atoms, 54 k-points, further k-points of its own for the field's response, spin-polarised): 4.3 min on 16 vCPUs (Intel Xeon).", "phonopy, phonon spectrum and thermal properties from given force constants (52 atoms): 35 s on 4 vCPUs (Intel Xeon).", "phonopy, phonon density of states from given force constants (52 atoms): 4 s on 4 vCPUs (Intel Xeon).", "phonopy, phonon dispersion from given force constants (52 atoms): 2 s on 4 vCPUs (AMD EPYC).", "Together these used 201 vCPU-hours."]}}